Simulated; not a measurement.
{"material": "amorphous Hf₃₆Ta₂₉Al₁₈Zr₁₇ oxide", "family": "amorphous high-κ oxides", "design": {"base": "Hf", "second": "Al", "second_percent": 18, "third": "Zr", "third_percent": 17, "fourth": "Ta", "fourth_percent": 29, "nitrogen": 0}, "nominal_atomic_percent": {"Al": 5.89, "Hf": 11.78, "O": 67.27, "Ta": 9.49, "Zr": 5.56}, "method": "One cell of this glass, which learned potentials quenched from the melt and DFT then relaxed. One cell's values scatter about the glass's. Springs kept the hot anions from pairing. So fast a quench leaves more disorder than a real glass has, and the composition may really crystallise or unmix. VASP then calculated the cells in r²SCAN+rVV10 at one k-point, without spin. A cell counts as relaxed if no force is over 0.15 eV/Å. A learned potential proposes how the ions follow a strain or a field, and directions in which it slides are pinned. That can leave one cell's modulus a fifth too high. The moduli are Voigt's averages, an upper bound. Neighbours are counted within 1.32 times the cation's usual distance to its three nearest anions, and their means are over the cations. The mean bond length averages each kind of bond's median. The formation energy is from the elements' crystals and molecules, whose runs had their own cutoff and k-meshes, with no correction. The electrons' responses are plain r²SCAN's. The spectrum is of independent electrons on a finer mesh, with the empty bands raised by HSE06's shift. Tauc's line is fitted where α is 30,000 to 200,000 per cm, and no gap is given where it ends well below the cells' lowest transitions. The index is at 633 nm, from ε∞ in a finite field, with that spectrum's dispersion.", "check_against_measurements": {"summary": "Against measurements on dense films and bulk glasses of oxides and oxynitrides, this method's mean error, and its root-mean-square error in a change, were: density 1% low and 5% (45 cases); Young's modulus 18% low and 21% (29 cases); index 1% high and 3% (34 cases); dielectric constant κ 3% low and 37% (76 cases); Tauc gap 13% low and 23% (31 cases, and 1 with no value). Over amorphous materials of all sorts, they were 1% high and 2% for 50 bond lengths, and 1% high and 13% for 53 coordination numbers. No formation energy or thermal conductivity was compared.", "properties": {"density": {"bar": "met", "least_change_taken_as_resolved": "12%"}, "Young's modulus": {"bar": "missed, with an error in a change of 21% (23% among films), against a bar of 11% and 64% for predicting no change", "least_change_taken_as_resolved": "26%"}, "refractive index": {"bar": "missed, with an error in a change of 4.1% among films, against a bar of 3.5% and 19% for predicting no change", "least_change_taken_as_resolved": "7%"}, "dielectric constant κ": {"bar": "missed, with an error in a change of 37% (45% among films), against a bar of 15% and 90% for predicting no change", "least_change_taken_as_resolved": "57%"}, "Tauc gap": {"bar": "missed, with an error in a change of 23%, against a bar of 9% and 39% for predicting no change", "least_change_taken_as_resolved": "26%"}, "mean bond length": {"bar": "missed, with an error in a change of 2.7% among films, against a bar of 2% and 22% for predicting no change", "least_change_taken_as_resolved": "4%"}, "mean coordination number": {"bar": "missed, with an error in a change of 13% (15% among films), against a bar of 10% and 69% for predicting no change", "least_change_taken_as_resolved": "17%"}}}, "atoms_in_the_cell": {"Al": 6, "Hf": 12, "O": 70, "Ta": 10, "Zr": 6}, "density_g_per_cm3": 7.724, "youngs_modulus_gpa": 148.21, "mean_coordination": 6.088, "mean_bond_length_angstrom": 2.04, "formation_energy_ev_per_atom": -3.427, "static_dielectric_constant": 21.032, "refractive_index": 2.108, "tauc_gap_ev": 4.796, "bulk_modulus_gpa": 141.223, "shear_modulus_gpa": 55.924, "electronic_dielectric_constant": 4.294, "hse06_gap_between_levels_at_gamma_ev": 4.897, "failures": [], "structure_from_the_learned_potential": {"cubic_cell_side_angstrom": 10.914, "positions_angstrom": {"Al": [[0.747, 2.443, 0.964], [3.594, 9.009, 6.807], [2.388, 0.268, 5.205], [9.692, 0.944, 2.717], [8.561, 9.677, 7.758], [10.191, 10.168, 4.808]], "Hf": [[1.164, 10.59, 10.461], [10.883, 2.877, 4.461], [0.615, 2.355, 8.316], [3.339, 4.64, 2.32], [6.738, 1.319, 8.384], [4.457, 9.725, 10.139], [5.151, 6.522, 4.678], [5.905, 3.984, 10.226], [6.755, 0.404, 0.996], [1.978, 4.804, 10.145], [6.561, 8.151, 1.448], [3.228, 7.795, 1.54]], "O": [[10.577, 10.37, 2.923], [1.904, 0.895, 1.255], [7.57, 8.252, 8.036], [5.121, 0.158, 8.574], [6.661, 5.33, 4.007], [5.604, 0.719, 2.902], [4.738, 7.603, 10.812], [8.021, 6.771, 5.681], [9.609, 2.565, 8.689], [1.994, 8.147, 6.754], [6.273, 7.845, 3.646], [4.488, 8.515, 5.371], [3.681, 2.591, 2.6], [2.737, 9.383, 0.39], [3.365, 10.692, 3.775], [10.75, 2.663, 6.477], [9.033, 4.672, 2.637], [9.616, 1.045, 4.5], [4.474, 2.126, 5.293], [2.279, 2.722, 9.467], [0.823, 0.341, 8.112], [4.27, 8.584, 8.377], [7.878, 4.419, 0.328], [7.064, 2.538, 6.317], [7.499, 6.402, 1.734], [0.743, 4.608, 8.287], [2.654, 5.08, 6.338], [6.36, 5.784, 9.137], [6.386, 9.566, 10.826], [6.514, 0.013, 5.147], [2.683, 6.015, 0.882], [9.736, 9.528, 6.433], [7.708, 0.724, 10.011], [2.445, 6.4, 8.787], [3.273, 10.783, 6.715], [1.962, 3.72, 1.014], [2.916, 0.224, 9.59], [1.657, 4.146, 3.955], [0.043, 1.424, 10.532], [9.871, 9.584, 8.923], [7.906, 0.258, 7.339], [10.838, 2.259, 2.527], [9.358, 4.163, 5.084], [9.92, 8.381, 4.158], [4.044, 4.802, 9.928], [0.932, 10.24, 5.52], [7.37, 3.193, 8.975], [4.769, 9.037, 2.061], [10.764, 7.393, 7.863], [1.324, 8.987, 9.187], [0.155, 6.082, 5.563], [0.263, 6.047, 10.725], [5.465, 6.368, 6.801], [8.61, 1.225, 1.432], [2.568, 2.497, 7.031], [4.257, 4.523, 4.346], [10.213, 6.724, 2.281], [10.885, 9.095, 0.598], [4.947, 2.651, 8.751], [1.794, 1.857, 4.754], [10.293, 3.757, 0.354], [1.712, 8.276, 2.826], [8.845, 7.032, 10.64], [6.509, 2.447, 0.491], [3.854, 6.579, 3.101], [8.651, 5.236, 7.715], [4.652, 0.5, 0.565], [7.069, 2.818, 3.379], [7.381, 9.746, 2.278], [5.291, 4.617, 1.472]], "Ta": [[9.465, 5.541, 0.825], [2.951, 3.505, 5.276], [7.311, 6.536, 7.435], [1.217, 6.122, 7.15], [7.035, 4.507, 2.406], [10.881, 8.52, 2.462], [3.554, 1.471, 8.323], [6.214, 1.802, 4.732], [3.619, 0.853, 2.139], [0.543, 9.427, 7.432]], "Zr": [[10.494, 7.795, 9.848], [8.711, 2.496, 10.59], [8.813, 3.423, 6.995], [9.419, 6.168, 4.392], [5.472, 9.686, 3.93], [4.478, 6.618, 9.012]]}}, "structure_relaxed_by_dft": {"cubic_cell_side_angstrom": 10.751, "positions_angstrom": {"Al": [[1.125, 2.199, 1.367], [3.42, 8.63, 6.84], [2.362, 10.566, 4.868], [9.598, 1.072, 2.741], [7.889, 9.579, 7.043], [9.753, 9.813, 4.431]], "Hf": [[1.374, 10.353, 10.445], [10.74, 4.262, 3.871], [0.566, 2.567, 7.406], [3.527, 4.661, 2.083], [6.855, 1.932, 7.94], [4.509, 9.678, 9.984], [5.125, 5.945, 5.146], [5.72, 3.915, 10.161], [6.913, 0.494, 0.756], [1.496, 4.77, 10.189], [6.757, 8.085, 0.979], [3.407, 7.821, 1.901]], "O": [[10.414, 10.224, 2.738], [2.25, 0.846, 1.534], [6.896, 8.242, 7.67], [5.368, 10.671, 8.345], [6.489, 4.958, 3.742], [5.539, 0.477, 3.734], [4.748, 7.771, 0.132], [7.049, 5.659, 6.195], [9.355, 2.716, 8.231], [1.778, 8.119, 6.539], [6.542, 7.402, 4.465], [4.333, 7.917, 5.542], [4.163, 2.729, 2.556], [2.777, 9.22, 0.477], [3.382, 9.831, 3.573], [0.613, 3.059, 5.379], [8.86, 4.393, 2.574], [8.807, 0.613, 4.276], [5.401, 1.509, 6.366], [1.298, 3.168, 9.096], [0.421, 0.557, 7.52], [3.854, 8.412, 8.504], [7.844, 4.2, 0.271], [7.581, 2.787, 6.089], [7.687, 6.485, 1.976], [10.689, 4.703, 7.274], [2.514, 4.923, 6.263], [6.017, 5.999, 9.705], [6.519, 9.581, 10.334], [6.825, 9.924, 5.45], [2.721, 6.192, 0.855], [9.317, 9.228, 6.02], [7.611, 1.341, 9.749], [2.048, 6.096, 8.656], [3.273, 10.358, 6.419], [2.054, 3.629, 1.053], [2.95, 0.324, 9.269], [2.073, 4.214, 3.592], [0.215, 1.295, 0.06], [9.212, 9.467, 8.373], [7.896, 0.586, 6.929], [0.045, 2.377, 2.761], [9.155, 4.832, 5.029], [9.341, 8.159, 3.719], [3.793, 4.53, 9.985], [0.698, 10.078, 5.165], [6.933, 3.924, 8.403], [5.293, 8.419, 2.404], [10.462, 7.386, 7.455], [0.931, 9.122, 8.916], [0.57, 6.029, 4.893], [10.68, 6.168, 10.33], [4.842, 6.092, 7.387], [8.641, 1.492, 1.348], [2.65, 2.271, 6.876], [4.523, 3.971, 5.033], [10.354, 6.301, 2.201], [10.662, 8.918, 0.435], [4.941, 2.386, 8.883], [2.768, 1.449, 4.316], [10.359, 3.966, 0.366], [1.577, 8.108, 2.781], [8.434, 7.273, 10.661], [6.192, 2.478, 0.909], [3.939, 6.258, 3.318], [8.548, 5.978, 8.351], [4.835, 0.222, 0.999], [7.12, 2.379, 3.51], [7.57, 9.662, 1.866], [5.444, 4.762, 1.369]], "Ta": [[9.178, 5.589, 0.787], [2.805, 3.332, 5.165], [6.747, 6.441, 7.963], [1.09, 6.164, 6.667], [6.969, 3.776, 2.289], [10.627, 8.278, 2.233], [3.99, 1.111, 7.777], [7.0, 1.173, 5.086], [3.907, 0.912, 2.587], [0.204, 9.456, 7.09]], "Zr": [[9.925, 7.838, 9.354], [9.306, 2.433, 10.294], [8.64, 4.372, 6.98], [8.121, 6.295, 3.973], [5.406, 9.132, 4.283], [3.945, 6.471, 9.32]]}}, "run_times": ["melt and quench on the learned potential PET-MAD-S 1.6 (with VASP's single points, to correct its pressure), 6 runs (97 to 104 atoms): 5,967 to 9,917 s each on 4 vCPUs (AMD EPYC).", "r²SCAN+rVV10 relaxation in VASP, 6 runs (97 to 104 atoms): 416 to 3,938 s each on 16 vCPUs (AMD EPYC, Intel Xeon).", "r²SCAN response to a field in VASP, 4 runs (97 to 104 atoms): 972 to 3,956 s each on 16 vCPUs (AMD EPYC, Intel Xeon).", "r²SCAN+rVV10 force constants in VASP, 4 runs (97 to 104 atoms): 518 to 965 s each on 16 vCPUs (AMD EPYC, Intel Xeon).", "r²SCAN+rVV10 elastic constants in VASP, 6 runs (97 to 104 atoms): 714 to 1,522 s each on 16 vCPUs (AMD EPYC, Intel Xeon).", "HSE06 levels in VASP, 4 runs (97 to 104 atoms): 187 to 331 s each on 16 vCPUs (AMD EPYC, Intel Xeon).", "r²SCAN optical spectrum in VASP, 4 runs (97 to 104 atoms): 595 to 900 s each on 16 vCPUs (AMD EPYC, Intel Xeon)."]}